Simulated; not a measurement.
{"step": "acac* → CH3CCHC(CH3)O* + O*", "abbreviations": {"acac": "acetylacetonate, C5H7O2"}, "face": "RuAl(110)", "about": "Part of a network of reactions for the thermal atomic layer deposition of RuAl on itself. The slab was cut from the crystal at rev-vdW-DF2's lattice (a = 2.993 Å), and is 6.3 Å thick, with its lowest 50% of atoms held and Al and Ru outermost. In rev-vdW-DF2 its surface energy is 42% above that of the lowest face that was tried, (100), at chemical potentials midway between those of the film's equilibria with its two neighbouring solids. In rev-vdW-DF2's tests of this slab with Cl, CO and an adatom, a finer k-mesh than the energies' moved an energy of adsorption by up to 0.007 eV (0.4%), a wider cell (where the site was the same) by 0.01 eV (0.6%), and more held layers by 0.05 eV (2.7%), where the percentages are of those energies' mean size. The clean slab has no moment in rev-vdW-DF2, but r²SCAN+rVV10 has a magnetic state that is 1 meV an atom lower, which isn't used.", "method": "Plane-wave PAW DFT in our DFT code. rev-vdW-DF2 made the structures and vibrations, from starts that learned potentials proposed, and r²SCAN+rVV10, optB88-vdW and RPBE are single points on those structures. optB88-vdW is close kin to rev-vdW-DF2, so their agreement shows little, and RPBE has no dispersion, so it binds large fragments too weakly. A star marks what is adsorbed. Each fragment is alone in its cell on a clean face, where a film that grows is crowded and rough. Energies are electronic, with no zero-point energy unless they say so. The slab is Al32Ru32, with its lowest 32 atoms held, in a cell of 1.01 nm² by 22.5 Å, with a dipole correction. Its k-mesh is 2×2 shifted for structures and 3×3 for energies, which are extrapolated from a Gaussian smearing of 0.2 eV. Each energy had a search for lower electronic states. rev-vdW-DF2's also tested for a magnet, and the other methods have spin only where it found one. Wavenumbers are with the slab held still, so by the reduced mass the stretch of a bond to one of its atoms is too low, by up to about half where that atom is much the lighter. Reactants and products are each at their lowest found, and apart, from runs that aren't among those timed here. Atoms count as bonded within 1.22 times the sum of their covalent radii plus 0.1 Å, and hollows of different stacking aren't told apart.", "search": "The learned potential PET-MAD began 18 scans and 40 guesses with the bonds half made, and refined the lowest, which it also tried at 24 other places. Another learned potential climbed from 32 copies of the lowest tops. DFT tried 3 of the lowest paths, and a lower one may exist. Moves between sites and conformers are taken to be faster than the step. One calculator jumped between all these structures, which is the likely cause of any warning on its trajectory's energy.", "known_errors": ["Against 15 barriers of small molecules on Ru, Rh, Ir and NiAl, derived from measurements (three are those of functionals that match molecular beams, one of them RPBE), the mean absolute error was 0.41 eV (46% of the mean size) in rev-vdW-DF2, 0.50 (55%) in r²SCAN+rVV10, 0.35 (39%) in optB88-vdW and 0.16 (18%) in RPBE. On average rev-vdW-DF2 put the 7 from the gas 0.56 eV (77%) too low, the 5 splittings on the surface 0.29 eV (31%) too low and the 3 recombinations 0.28 eV (22%) too high. In rev-vdW-DF2, 29 differences between them of over 0.2 eV (0.87 on average) were 58% off, and 86% had the right sign. So rev-vdW-DF2 missed our pass mark (0.2 eV and 25%, with differences under 50% off and 85% right in sign). RPBE met it. Trends between faces are barely tested. No measured case had a halogen, a precursor or a large ligand, or was on Mo or a silicide.", "A random 162 steps were searched again on PET-MAD alone, about three times as hard and from another seed. In rev-vdW-DF2 its top was over 0.1 eV lower (about 14% of a typical barrier) in 24, and that much higher in 11. Only 10 of the lower ones were converged saddles that lead to the products, and those were at most 0.5 eV lower.", "As a test of the program alone, VASP made r²SCAN+rVV10 single points on the same structures for 1099 steps of smaller fragments without spin. Its barriers differed from our DFT code's by a mean 0.004 eV (0.6% of their mean size), and by at most 0.03."], "outcome": "The top is a saddle that was converged on DFT's forces, with a negative curvature along its mode. DFT relaxations from its two sides gave the structures before and after it. Those could stop at 0.05 eV/Å, so either may be a shelf and no true minimum.", "top_above_the_reactants_eV": {"rev-vdW-DF2": 0.51, "r²SCAN+rVV10": 0.58, "optB88-vdW": 0.45, "RPBE": 0.55, "range": "0.13 eV, 25% of their mean size (0.13 eV without RPBE)"}, "reaction_energy_eV": {"rev-vdW-DF2": -0.51, "r²SCAN+rVV10": -0.71, "optB88-vdW": -0.53, "RPBE": -0.45, "range": "0.26 eV, 47% of their mean size (0.20 eV without RPBE)", "signs": "agree"}, "rates": {"about": "By transition-state theory, at kT/h over the highest in free energy of the top and the two sides, with no tunnelling, diffusion or count of equivalent paths. Where two fragments meet, a constant is per site, and is to be multiplied by both coverages. The adsorbate's atoms vibrate harmonically on a rigid slab, with imaginary modes and those under 50 cm⁻¹ raised to that, which understates the entropy of what is loosely bound.", "°C": [200, 300, 400], "forward": {"rev-vdW-DF2_zero_point_change_to_the_top_eV": -0.07, "rev-vdW-DF2_prefactor_over_the_top_at_300_°C_per_s": "1.0e+13", "log10_rate_constant_per_s": {"rev-vdW-DF2": [8.3, 9.1, 9.8], "r²SCAN+rVV10": [7.5, 8.5, 9.2], "optB88-vdW": [8.9, 9.6, 10.2], "RPBE": [7.8, 8.8, 9.5], "range": [1.4, 1.1, 1.0], "range_without_RPBE": [1.4, 1.1, 1.0]}}, "backward": {"rev-vdW-DF2_zero_point_change_to_the_top_eV": -0.03, "rev-vdW-DF2_prefactor_over_the_top_at_300_°C_per_s": "2.3e+12", "log10_rate_constant_per_s": {"rev-vdW-DF2": [1.8, 3.7, 5.0], "r²SCAN+rVV10": [-1.2, 1.2, 2.9], "optB88-vdW": [2.2, 4.0, 5.2], "RPBE": [2.0, 3.8, 5.1], "range": [3.4, 2.8, 2.3], "range_without_RPBE": [3.4, 2.8, 2.3]}}}, "in_rev-vdW-DF2": {"apart": {"acac*": "C to 1 Ru (×3); O to 1 Al; O to 1 Al and 1 Ru", "CH3CCHC(CH3)O*": "C to 2 Ru; C to 1 Ru (×2); O to 1 Al and 1 Ru", "O*": "O to 1 Al and 2 Ru"}, "along_the_path": {"before": {"eV_against_the_top_on_the_structures_mesh": -0.53, "parting_C9–O14_Å": 1.39, "bonded": "C to 1 Ru (×3); O to 1 Al; O to 1 Al and 1 Ru"}, "top": {"eV_against_the_top_on_the_structures_mesh": 0.0, "parting_C9–O14_Å": 1.94, "bonded": "C to 1 Ru (×3); O to 1 Al; O to 2 Al and 1 Ru"}, "after": {"eV_against_the_top_on_the_structures_mesh": -0.74, "parting_C9–O14_Å": 3.03, "bonded": "C to 1 Al and 1 Ru; O to 1 Al and 1 Ru; C to 1 Ru (×2); O to 2 Al and 1 Ru"}}, "at_the_top": {"bonds_to_the_slab_Å": {"C5–Ru(s)": [2.27], "O6–Al(s)": [1.83], "C7–Ru(s)": [2.18], "C9–Ru(s)": [1.98], "O14–Al(s)": [1.88, 1.93], "O14–Ru(s)": [2.23]}, "own_bonds_Å": {"C1–C5": 1.51, "C5–O6": 1.39, "C5–C7": 1.46, "C7–C9": 1.46, "C9–C10": 1.49}, "bader_charge_e": -2.15, "bader_charges_e": {"C1": 0.03, "C5": 0.39, "O6": -1.26, "C7": -0.14, "C9": -0.03, "C10": 0.04, "O14": -1.32}, "work_function_eV": {"clean": 4.91, "with_it": 4.33}, "d_band_centre_of_the_bonded_atoms_when_clean_eV": -0.83, "largest_move_of_a_slab_atom_Å": 0.2, "wavenumbers_cm-1": "327i 116 129 136 179 193 237 240 251 291 325 354 416 453 463 499 573 609 772 841 899 944 980 1005 1052 1108 1164 1205 1315 1325 1352 1399 1409 1412 1431 2903 2910 2959 2968 2984 3017 3024", "structure_Å": "C1 0.00 0.00 3.00; H2 0.52 0.18 3.96; H3 -1.08 0.08 3.16; H4 0.23 -1.03 2.69; C5 0.49 1.01 2.00; O6 1.84 0.85 1.68; C7 -0.05 2.36 2.06; H8 -0.89 2.47 2.76; C9 0.83 3.51 1.88; C10 1.49 4.12 3.08; H11 1.96 5.08 2.85; H12 2.28 3.42 3.39; H13 0.78 4.22 3.92; O14 -0.35 4.92 1.27; Ru(s) -0.64 1.58 0.11; Al(s) 2.08 1.57 0.02; Ru(s) 1.20 3.97 -0.01; Al(s) -1.51 4.05 0.07; Al(s) 0.14 6.42 0.15"}}, "run_times": ["a search for a fragment's poses with the learned potential PET-MAD (78 atoms): 440 s on 16 vCPUs (Intel Xeon).", "a search for a step's saddles with the learned potential PET-MAD (78 atoms): 277 s on 16 vCPUs (AMD EPYC).", "rev-vdW-DF2 search for a saddle and its ends in our DFT code, with the learned potential PET-MAD choosing the steps, 2 runs (78 atoms): 412 to 427 s each on 16 vCPUs (AMD EPYC, Intel Xeon).", "rev-vdW-DF2 relaxation of a slab in our DFT code (64 atoms): 22 s on 16 vCPUs (AMD EPYC).", "rev-vdW-DF2 single point on a slab in our DFT code, with a search for lower electronic states, 3 runs (64 to 78 atoms): 40 to 566 s each on 16 vCPUs (AMD EPYC, Intel Xeon).", "r²SCAN+rVV10 single point on a slab in our DFT code, with a search for lower electronic states, 2 runs (64 to 78 atoms): 60 to 132 s each on 16 vCPUs (AMD EPYC, Intel Xeon).", "optB88-vdW single point on a slab in our DFT code, with a search for lower electronic states, 2 runs (64 to 78 atoms): 52 to 61 s each on 16 vCPUs (AMD EPYC, Intel Xeon).", "RPBE single point on a slab in our DFT code, with a search for lower electronic states, 2 runs (64 to 78 atoms): 22 s each on 16 vCPUs (AMD EPYC, Intel Xeon).", "searches for saddles and their ends with a learned potential, and not DFT (78 atoms): 13 s on one shared H100.", "rev-vdW-DF2 force constants of an adsorbate by finite differences in our DFT code, 3 runs (78 atoms): 257 to 354 s each on 16 vCPUs (AMD EPYC, Intel Xeon)."]}